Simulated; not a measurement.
{"formula": "BaRh(SO4)2", "space_group": "P-1", "property": "orbital make-up of the electronic states", "method": {"name": "r²SCAN, with Löwdin's projections of the states", "program": "our DFT code", "known_error": "In our tests on 61 crystals, our DFT code and VASP agreed within 0.05 eV on a centre and 1 point on a share nine times in ten, but another choice of orbitals often changes a share by 10 to 60% of itself, and typically moves a centre by 0.1 eV, or by 0.3 for an early metal's d and 0.7 for a metal's p."}, "notes": ["Our DFT code projects the states on free atoms' orbitals, made orthogonal by Löwdin's method, and our own script averages over energy, so counts and shares are approximate.", "A shell's centre is the mean energy of the middle 80% of its filled states, over all its element's atoms, and its marks are the means around their 10% and 90% points. Its count includes its share of the bonds, so a formally empty shell has one too.", "What a shell has below the lowest energy that is counted, as in the 2s bands of N, O and F, is left out, so its count can be short.", "Energies are from the valence-band top, and states are counted down to −12 eV, or −17 for Ba 5p. A shell may have gaps between its marks, so its centre is a mean and needn't be a level. Weight in a distant band can pull a mark far out, and the centre too.", "The shares of the highest filled and the lowest empty state are means over any states that are degenerate with them. Those within 0.3 eV can differ, since a flatter band nearby can outweigh that state.", "The rest of the states lies in shells that aren't named, such as most elements' outer s, or in no orbital, as between the atoms. Most metals' empty p shells aren't projected on, so their neighbours' counts and shares take in part of that weight.", "The empty d shell of Ba is projected on for the shares, and not for the counts.", "The d shell of Ba is wide enough to take in part of the neighbours' states, so its weight in the filled states can be too high.", "These states are calculated without spin–orbit coupling, which would split Ba 5p.", "The remaining notes are on the crystal's structure and ground state.", "r²SCAN can choose the wrong magnetic order, or give one to a crystal that really has none."], "caution": "The crystal's structure or ground state is in some doubt; see the notes after the results.", "structure": {"cell": {"a": 4.746, "b": 4.884, "c": 8.004, "alpha": 81.23, "beta": 85.88, "gamma": 67.66}, "sites": [["Ba", "1a", 0, 0, 0], ["Rh", "1b", 0, 0, 0.5], ["S", "2i", 0.3903, 0.3732, 0.2842], ["O", "2i", 0.2394, 0.2736, 0.4336], ["O", "2i", 0.2716, 0.8078, 0.7097], ["O", "2i", 0.2906, 0.334, 0.1208], ["O", "2i", 0.3355, 0.6912, 0.2837]], "relaxed_in": "r²SCAN", "starting_structure": "a calculated one from the Alexandria database"}, "values": {"filled_shells": {"Ba 5p": {"electrons_per_atom": 6.0, "centre_eV": -12.35, "lower_mark_eV": -12.6, "upper_mark_eV": -10.6}, "Rh 4d": {"electrons_per_atom": 7.6, "centre_eV": -1.14, "lower_mark_eV": -5.6, "upper_mark_eV": -0.2}, "S 3p": {"electrons_per_atom": 1.2, "centre_eV": -8.02, "lower_mark_eV": -8.9, "upper_mark_eV": -5.4}, "O 2p": {"electrons_per_atom": 4.9, "centre_eV": -4.81, "lower_mark_eV": -8.7, "upper_mark_eV": -2.4}}, "shares_within_0.3_eV_of_the_valence_band_top_percent": {"Rh 4d": 76, "O 2p": 21, "S 3p": 1, "the rest": 2}, "shares_within_0.3_eV_of_the_conduction_band_bottom_percent": {"Rh 4d": 72, "O 2p": 16, "S 3p": 2, "Ba 5d": 1, "the rest": 10}, "shares_of_the_highest_filled_state_percent": {"Rh 4d": 69, "O 2p": 28, "the rest": 2}, "shares_of_the_lowest_empty_state_percent": {"Rh 4d": 71, "O 2p": 15, "S 3p": 4, "the rest": 10}}, "ground_state": {"method": "r²SCAN", "program": "our DFT code", "energy_above_hull_meV_per_atom": 74, "magnetic_order": "antiferromagnetic"}, "notes_on_the_results": {"notes": ["The highest energy at which Ba 5p holds most of the states is −12.20 eV, and the next band begins 0.70 eV above that.", "The remaining notes are on the crystal's structure and ground state.", "The crystal's relaxation began in space group C2/m with 12 atoms in the primitive cell, and didn't keep that symmetry.", "Without a U, the gap in r²SCAN of a compound with moments on an open d shell can be several times too narrow.", "The ground state leaves out spin–orbit coupling, which is strong on Rh, and can change or remove the moments, and with them the order and any gap."]}, "run_times": {"this_property": ["Our DFT code, r²SCAN single point with density of states, 2 runs (24 atoms, 80 k-points, 539-point k-mesh for the density of states, spin-polarised): 2.9 to 3.5 min each on 16 vCPUs (Intel Xeon).", "Of these, the runs added for the analysis of the shells (methods run: r²SCAN) used 56 vCPU-minutes.", "Of these, the runs added for the analysis of the band edges (methods run: r²SCAN) used 46 vCPU-minutes.", "A calculation may also rest on runs that weren't added for it."]}}